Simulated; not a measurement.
{"formula": "PbInVCl6", "space_group": "P312", "property": "Bader charges", "method": {"name": "r²SCAN+U+rVV10 (U = 1 eV on V), with Bader's analysis of the density", "program": "our DFT code", "known_error": "In our tests on over 100 crystals, our DFT code's and VASP's mean charges of an element differed by 0.01 e in the median, and by about 0.3 e at most, in perchlorates, where our DFT code's match a calculation with all the electrons."}, "notes": ["A Bader charge is not an oxidation state: in a salt it's usually smaller, and in an alloy it also counts how the atoms share the space.", "Our own script averages the atoms' charges, and gives any maximum of the density on a bond between two like atoms of a non-metal or metalloid to those atoms.", "The values leave out spin–orbit coupling.", "The remaining notes are on the crystal's structure and ground state.", "In our tests on five chlorides and bromides, the gap in r²SCAN with a U was up to 1.5 eV too narrow.", "r²SCAN+U+rVV10 can choose the wrong magnetic order, or give one to a crystal that really has none."], "caution": "The crystal's structure or ground state is in some doubt; see the notes after the results.", "values": {"mean_charges_e": {"Pb": 1.35, "In": 0.86, "V": 1.78, "Cl": -0.66}, "mean_basin_volumes_Å3": {"Pb": 24.6, "In": 31.1, "V": 9.5, "Cl": 32.2}}, "structure": {"cell": {"a": 6.981, "c": 6.308}, "sites": [["Pb", "1a", 0, 0, 0], ["In", "1d", "1/3", "2/3", 0.5], ["V", "1e", "2/3", "1/3", 0], ["Cl", "6l", 0.3839, 0.0572, 0.7774]], "relaxed_in": "r²SCAN+U+rVV10 (U = 1 eV on V)", "starting_structure": "a calculated one from the Alexandria database"}, "ground_state": {"method": "r²SCAN+U+rVV10", "program": "our DFT code", "energy_above_hull_meV_per_atom": 138, "magnetic_order": "ferromagnetic", "kind_of_order_is_decided_in_this_method": false}, "notes_on_the_results": {"notes": ["The basins leave out 3% of the cell, where the density is under 0.001 electrons per bohr³.", "The remaining notes are on the crystal's structure and ground state.", "The magnetic order is undecided, since the lowest states are too close to rank with confidence.", "The gap depends on the order: in r²SCAN+U+rVV10 and on the same k-points, another state, with opposed spins and no net moment, has a gap that is 0.19 eV wider."]}, "run_times": {"this_property": ["Our DFT code, r²SCAN+U+rVV10 single point with Bader charges (9 atoms, 150 k-points, spin-polarised): 78 s on 4 vCPUs (Intel Xeon)."]}}